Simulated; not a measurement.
{"formula": "C10H12Se4", "space_group": "P2_1/c", "property": "orbital make-up of the electronic states", "method": {"name": "r²SCAN+rVV10, with Löwdin's projections of the states", "program": "our DFT code", "known_error": "In our tests on 61 crystals, our DFT code and VASP agreed within 0.05 eV on a centre and 1 point on a share nine times in ten, but another choice of orbitals often changes a share by 10 to 60% of itself, and typically moves a centre by 0.1 eV, or by 0.3 for an early metal's d and 0.7 for a metal's p."}, "notes": ["Our DFT code projects the states on free atoms' orbitals, made orthogonal by Löwdin's method, and our own script averages over energy, so counts and shares are approximate.", "A shell's centre is the mean energy of the middle 80% of its filled states, over all its element's atoms, and its marks are the means around their 10% and 90% points. Its count includes its share of the bonds, so a formally empty shell has one too.", "Energies are from the valence-band top, and states are counted down to −12 eV, or −17 for C 2p and Se 4p. A shell may have gaps between its marks, so its centre is a mean and needn't be a level. Weight in a distant band can pull a mark far out, and the centre too.", "The shares of the highest filled and the lowest empty state are means over any states that are degenerate with them. Those within 0.3 eV can differ, since a flatter band nearby can outweigh that state.", "The rest of the states lies in shells that aren't named, such as most elements' outer s, or in no orbital, as between the atoms.", "These states are calculated without spin–orbit coupling, which would split Se 4p.", "The remaining notes are on the crystal's structure and ground state.", "In a crystal of molecules, the gap in r²SCAN+rVV10 was typically 35 to 45% narrower than by G₀W₀ in our tests."], "values": {"filled_shells": {"C 2p": {"electrons_per_atom": 3.2, "centre_eV": null, "lower_mark_eV": null, "upper_mark_eV": -1.8}, "H 1s": {"electrons_per_atom": 0.7, "centre_eV": -5.91, "lower_mark_eV": -10.7, "upper_mark_eV": -3.3}, "Se 4p": {"electrons_per_atom": 4.0, "centre_eV": -3.29, "lower_mark_eV": -8.0, "upper_mark_eV": -0.3}}, "shares_within_0.3_eV_of_the_valence_band_top_percent": {"Se 4p": 65, "C 2p": 31, "H 1s": 2, "the rest": 2}, "shares_within_0.3_eV_of_the_conduction_band_bottom_percent": {"C 2p": 47, "Se 4p": 29, "H 1s": 3, "the rest": 21}, "shares_of_the_highest_filled_state_percent": {"Se 4p": 68, "C 2p": 29, "H 1s": 1, "the rest": 2}, "shares_of_the_lowest_empty_state_percent": {"C 2p": 45, "Se 4p": 29, "H 1s": 4, "the rest": 22}}, "structure": {"cell": {"a": 4.466, "b": 13.394, "c": 10.242, "beta": 94.68}, "sites": [["C", "4e", 0.0108, 0.0415, 0.2609], ["C", "4e", 0.0368, 0.1792, 0.423], ["C", "4e", 0.2188, 0.1032, 0.3535], ["C", "4e", 0.4012, 0.6286, 0.7729], ["C", "4e", 0.464, 0.1844, 0.6481], ["H", "4e", 0.1174, 0.6455, 0.0124], ["H", "4e", 0.0887, 0.7286, 0.1464], ["H", "4e", 0.1405, 0.4936, 0.1888], ["H", "4e", 0.1208, 0.5884, 0.3097], ["H", "4e", 0.3427, 0.0545, 0.4249], ["H", "4e", 0.384, 0.1418, 0.2988], ["Se", "4e", 0.2338, 0.546, 0.6473], ["Se", "4e", 0.291, 0.2268, 0.0313]], "relaxed_in": "r²SCAN+rVV10", "starting_structure": "a measured one from the Crystallography Open Database"}, "ground_state": {"method": "r²SCAN+rVV10", "program": "our DFT code", "energy_above_hull_meV_per_atom": 331, "magnetic_order": "none"}, "notes_on_the_results": {"notes": ["Part of C 2p lies far down, among the s bands, which pull its lower mark down to −11.7 eV, and can pull its centre too, which comes out at −5.31 eV, so neither is given as a value."]}, "run_times": {"this_property": ["Our DFT code, r²SCAN+rVV10 single point with density of states (52 atoms, 54 k-points, 390-point k-mesh for the density of states): 1.9 min on 16 vCPUs (AMD EPYC)."]}}